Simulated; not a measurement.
{"formula": "Y4GeS3", "space_group": "I4/mmm", "property": "orbital make-up of the electronic states", "method": {"name": "r²SCAN, with Löwdin's projections of the states", "program": "our DFT code", "known_error": "In our tests on 61 crystals, our DFT code and VASP agreed within 0.05 eV on a centre and 1 point on a share nine times in ten, but another choice of orbitals often changes a share by 10 to 60% of itself, and typically moves a centre by 0.1 eV, or by 0.3 for an early metal's d and 0.7 for a metal's p."}, "notes": ["Our DFT code projects the states on free atoms' orbitals, made orthogonal by Löwdin's method, and our own script averages over energy, so counts and shares are approximate.", "A shell's centre is the mean energy of the middle 80% of its filled states, over all its element's atoms, and its marks are the means around their 10% and 90% points. Its count includes its share of the bonds, so a formally empty shell has one too.", "Energies are from the Fermi level, and states are counted down to −17 eV. A shell may have gaps between its marks, so its centre is a mean and needn't be a level. Weight in a distant band can pull a mark far out, and the centre too.", "Densities of states are of both spins, and are converged to about 5%, except beside narrow peaks and in dips. Those at the Fermi level are averaged over about 0.1 eV, so beside a steep edge they take in its tail.", "The rest of the states lies in shells that aren't named, such as most elements' outer s, or in no orbital, as between the atoms. Most metals' empty p shells aren't projected on, so their neighbours' counts and shares take in part of that weight.", "The d shell of Y is wide enough to take in part of the neighbours' states, so its weight in the filled states and at the Fermi level can be too high."], "caution": "The crystal's structure or ground state is in some doubt; see the notes after the results.", "values": {"filled_shells": {"Y 4d": {"electrons_per_atom": 2.1, "centre_eV": null, "lower_mark_eV": null, "upper_mark_eV": -0.5}, "Ge 4s": {"electrons_per_atom": 1.3, "centre_eV": -8.8, "lower_mark_eV": -9.1, "upper_mark_eV": -7.5}, "Ge 4p": {"electrons_per_atom": 3.2, "centre_eV": -2.26, "lower_mark_eV": -3.7, "upper_mark_eV": -1.5}, "S 3p": {"electrons_per_atom": 4.7, "centre_eV": -5.27, "lower_mark_eV": -6.2, "upper_mark_eV": -4.4}}, "states_at_the_fermi_level_per_eV_per_atom": 0.31, "mean_states_per_eV_per_atom_in_ranges_from_the_fermi_level": {"−1.5 to 0 eV": 0.18, "−0.3 to 0 eV": 0.28, "0 to 0.3 eV": 0.35, "0 to 1.5 eV": 0.5}, "shares_at_the_fermi_level_percent": {"Y 4d": 80, "S 3p": 7, "Ge 4p": 6, "the rest": 6}, "states_at_the_fermi_level_per_eV_per_atom_of_its_element": {"Y 4d": 0.49, "Ge 4s": 0.003, "Ge 4p": 0.16, "S 3p": 0.058}}, "structure": {"cell": {"a": 5.625, "c": 11.271}, "sites": [["Y", "4c", 0, 0.5, 0], ["Y", "4e", 0, 0, 0.2488], ["Ge", "2a", 0, 0, 0], ["S", "2b", 0, 0, 0.5], ["S", "4d", 0, 0.5, 0.25]], "relaxed_in": "r²SCAN", "starting_structure": "a calculated one from the Alexandria database"}, "ground_state": {"method": "r²SCAN", "program": "our DFT code", "energy_above_hull_meV_per_atom": 0, "magnetic_order": "none"}, "notes_on_the_results": {"notes": ["Part of Y 4d lies far down, among the s bands, which pull its lower mark down to −10.3 eV, and can pull its centre too, which comes out at −3.81 eV, so neither is given as a value.", "Within 1.5 eV of the Fermi level the density of states, per eV and atom and averaged over about 0.1 eV, is highest (0.72) at the upper end of that range. Within 1.5 eV of the Fermi level it is lowest (0.083) at −1.35 eV.", "The remaining notes are on the crystal's structure and ground state.", "Learned potentials relaxed some other structures of this formula and put them higher, and DFT didn't calculate them, so one may still be lower."]}, "run_times": {"this_property": ["Our DFT code, r²SCAN single point with density of states (8 atoms, 7×7×7 k-mesh, 13×13×13 k-mesh for the density of states): 13 s on 16 vCPUs (AMD EPYC)."]}}